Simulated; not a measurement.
{"formula": "Sr3In2P4", "space_group": "Pnnm", "property": "spin–orbit splittings at the band edges", "method": {"name": "r²SCAN with spin–orbit coupling", "program": "dft", "known_error": "In our tests on 11 semiconductors with no atom heavier than tellurium, r²SCAN's split-off energies were typically 5% under the measured ones (in Carrier and Wei, arXiv:cond-mat/0403409), while its gaps are usually too narrow, and its spin splittings have had only one test against measurement (Sakano et al., arXiv:1205.3005)."}, "notes": ["The bands, and so the gap, were made self-consistent with spin–orbit coupling, with no atom moved.", "The crystal has an inversion, which with time reversal keeps every level twofold, so no band's spins are split."], "caution": "The crystal's structure or ground state is in some doubt; see the notes after the results.", "structure": {"cell": {"a": 6.849, "b": 16.289, "c": 4.297}, "sites": [["Sr", "2a", 0, 0, 0], ["Sr", "4g", 0.2883, 0.1985, 0], ["In", "4g", 0.1341, 0.4146, 0], ["P", "4g", 0.2388, 0.5676, 0], ["P", "4g", 0.2453, 0.8339, 0]], "relaxed_in": "r²SCAN+rVV10", "starting_structure": "a calculated one from the Materials Project"}, "values": {"r²SCAN_gap_without_the_coupling_eV": 1.01, "r²SCAN_gap_with_the_coupling_eV": 1.0, "valence_top_at": "Γ", "conduction_bottom_at": "Γ", "valence_spin_splitting_meV": 0, "valence_spin_splitting_coefficient_α_eV_Å": 0, "conduction_spin_splitting_meV": 0, "conduction_spin_splitting_coefficient_α_eV_Å": 0}, "ground_state": {"method": "r²SCAN+rVV10", "program": "dft", "energy_above_hull_meV_per_atom": 0, "magnetic_order": "none"}, "notes_on_the_results": {"notes": ["Without the coupling, neither edge is a threefold level that lies clear of the other bands, so no split-off energy is given.", "The remaining notes are on the crystal's structure and ground state.", "Learned potentials relaxed some other structures of this formula and put them higher, and DFT didn't calculate them, so one may still be lower.", "At its size, the gap in r²SCAN+rVV10 is typically 20 to 40% too narrow, by our tests, and can be under half the real one."]}, "run_times": {"this_property": ["r²SCAN single point, 2 runs (18 atoms): 14 s (24 k-points) and 25 s (84 k-points) on 4 vCPUs (AMD EPYC).", "r²SCAN single point with band energies (18 atoms, 24 k-points, bands at 44 k-points): 10 s on 16 vCPUs (AMD EPYC).", "r²SCAN single point with band energies (18 atoms, 24 k-points, bands at 4 k-points): 10 s on 4 vCPUs (AMD EPYC).", "r²SCAN+SOC single point with band energies (18 atoms, 24 k-points, with a search for the band edges over many further k-points): 18 s on 16 vCPUs (AMD EPYC).", "Together these used 11 vCPU-minutes."]}}